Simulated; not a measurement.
{"subject": "Diffusion of Ni along the coincidence interface of Cu(111) with O-terminated α-quartz SiO2(0001)", "series": ["Solutes and the host's own atoms diffusing along the coincidence interface of Cu(111) with O-terminated α-quartz SiO2(0001), in which the moving element changes", "Diffusion of Ni along interfaces of Cu (fcc), in which the liner or cap changes"], "method": "Plane-wave PAW r²SCAN, at a cutoff of 540 eV, with no spin–orbit coupling, zero-point energy, tunnelling or entropy. The periodic cell has 138 sites and one defect, 8.8 Å from its images. Its size is fixed, as are the atoms at its second interface, 14.3 Å away through the Cu and 10.8 Å on the other side. The perfect crystal's cell has 108 sites, and meshes that are about as dense. A learned potential proposed the defect's forms and the hops between them, some of several atoms at once, from 4.5 Å into the Cu, where heights are negative, to 1.0 Å beyond the interface. The guest wasn't tried on the sites of the SiO2 or inside that, where it may lie lower. An optimiser of ours then relaxed on r²SCAN's forces the forms that might be lowest, and the forms and saddles of the lowest routes, aiming at 0.03 eV/Å, on 6 k-points and with a Gaussian smearing of 0.25 eV. It passed by those of the host's hops that the potential, corrected by the case's DFT results, put about 0.3 eV or more under their route's top. For some lesser hop it found only a path that stays under the route's top, and no saddle. Hops in which atoms pass from site to site in a ring round the cell were left out. Each relaxed hop was traced from end to end, in steps that move no atom by more than about 1 Å, so a short one may have no points but its ends and its top. No frequencies were calculated. Each energy is a single point on 36 k-points, with a search for lower electronic states, extrapolated from a smearing of 0.15 eV. There the program solves a few k-points and interpolates to the rest, and the search's trials take a coarser mesh. The other methods are such single points on r²SCAN's deciding structures, on 36 k-points, scaled to their own volume of Cu: PBEsol (510 eV, lengths × 0.9964) and RPBE (510 eV, lengths × 1.0269). Lengths, charges and moments are r²SCAN's. A route is a chain of hops that carries Ni on without end, at least partly along the named direction, and its migration barrier is its highest point over that defect's lowest form. A guest and its vacancy or extra atom travel together, within about half the cell's width, so routes on which they part are left out. Each activation energy counts from the lowest state in its own cell, so where the interface binds the mover it can have a higher one than the crystal and still carry more. An activation energy adds the cost of forming that defect from the lowest state of Ni in the same cell, with the host's atoms taken from or given to the perfect crystal.", "known_errors": "In random cases without a gap, a second search, twice as hard and on another potential, changed the easiest direction's value by 0.03 eV on average (2% of the mean value), and by over 0.1 eV in 4 of 32, and the other direction's by 0.02 eV on average (1% of the mean value), and by over 0.1 eV in 3 of 32. In tests, mostly of metals' grain boundaries, a new search in a cell of about twice the area changed the easiest direction's value by 0.15 eV on average (8% of the mean value), and by over 0.1 eV in 7 of 12, and the other direction's by 0.13 eV on average (6% of the mean value), and by over 0.1 eV in 3 of 11. One ordered boundary or interface at 0 K isn't a real one, which is more disordered and has many routes.", "lab_check": "This sort missed its lab check, of activation energies along wires' interfaces. Differences between liners or caps were off by 0.39 eV, or 128% of their measured size. Real liners and caps are often amorphous, and ours are crystals.", "clean_interface": {"method": "r²SCAN", "surface_cells_of_wire_and_partner": [4, 1], "angle_between_their_shortest_lattice_vectors_deg": 0.0, "wire_strain_percent": 0, "partner_principal_strains_percent": [2.8, 2.8], "wire_thickness_A": 14.3, "partner_thickness_A": 10.9, "wire_atoms_in_a_full_layer": 12, "wire_atoms_added_at_the_interface": 3, "wires_outer_layers": [{"atoms": 3, "spacing_from_the_partners_first_layer_A": 0.12}, {"atoms": 12, "spacing_from_the_partners_first_layer_A": 2.1}], "pairs_across_the_interface": {"Cu-O": {"shortest_A": 1.81, "within_2.38_A": {"pairs_per_nm2": 18.1, "mean_A": 1.93}}, "Cu-Si": {"shortest_A": 2.73, "within_2.92_A": {"pairs_per_nm2": 9.0, "mean_A": 2.76}}}, "work_of_separation_J_m2": 4.25, "parted_face": "The faces keep the interface's own arrangement or number of atoms, so they aren't both perfect.", "work_of_adhesion_against_a_perfect_face_J_m2": 3.77, "work_of_parting_one_layer_within_the_wire_J_m2": 3.17, "bonds_that_the_partners_bare_face_formed_A": {"O-O": [1.61, 1.61, 1.61]}, "found_by": "learned potentials' searches over translations and the number of the wire's atoms, with the lowest forms relaxed in r²SCAN. The orientation and termination were chosen, and the interface was kept sharp."}, "in_the_perfect_crystal": [{"defect": "Ni on a site", "searched": {"PET-MAD": {"starts": 5, "forms": 1}, "r²SCAN": {"forms": 1}}, "forms": [{"form": "A", "Ni": {"neighbours_A": {"Cu": [2.51, 2.51, 2.51, 2.51, 2.52, 2.52, 2.52, 2.52, 2.52, 2.52, 2.52, 2.52]}, "next_atom_beyond_those_A": 3.57, "Voronoi_volume_A3": 11.3, "from_the_nearest_Cu_site_A": 0.0, "Bader_charge_e": -0.08, "moment_muB": 0.0}, "over_the_lowest_form_eV": {"r²SCAN": 0.0}}], "lowest_form_over_the_lowest_state_of_Ni_here_eV": {"r²SCAN": 0.0, "PBEsol": 0.0, "RPBE": 0.0}}, {"defect": "Ni in place of Cu, with one Cu vacancy", "searched": {"PET-MAD": {"starts": 20, "forms": 6, "paths": 10}, "r²SCAN": {"forms": 6, "paths": 2}}, "forms": [{"form": "A", "Ni": {"neighbours_A": {"Cu": [2.51, 2.51, 2.51, 2.51, 2.51, 2.51, 2.51, 2.51, 2.52, 2.52, 2.52, 2.52]}, "next_atom_beyond_those_A": 3.57, "Voronoi_volume_A3": 11.2, "from_the_nearest_Cu_site_A": 0.01, "Bader_charge_e": -0.09, "moment_muB": 0.0}, "emptiest_Cu_site_before_it_was_emptied": {"neighbours_A": {"Cu": [2.53, 2.53, 2.53, 2.53, 2.53, 2.53, 2.53, 2.53, 2.53, 2.53, 2.53, 2.53]}, "next_atom_beyond_those_A": 3.58, "Voronoi_volume_A3": 11.4}, "nearest_atom_to_that_site_now_A": 2.49, "Ni_to_that_A": 3.57, "over_the_lowest_form_eV": {"r²SCAN": 0.0}}, {"form": "B", "Ni": {"neighbours_A": {"Cu": [2.51, 2.51, 2.51, 2.51, 2.51, 2.51, 2.52, 2.52, 2.52, 2.52, 2.52, 2.54]}, "next_atom_beyond_those_A": 3.57, "Voronoi_volume_A3": 11.3, "from_the_nearest_Cu_site_A": 0.0, "Bader_charge_e": -0.08, "moment_muB": 0.0}, "emptiest_Cu_site_before_it_was_emptied": {"neighbours_A": {"Cu": [2.53, 2.53, 2.53, 2.53, 2.53, 2.53, 2.53, 2.53, 2.53, 2.53, 2.53, 2.53]}, "next_atom_beyond_those_A": 3.58, "Voronoi_volume_A3": 11.4}, "nearest_atom_to_that_site_now_A": 2.49, "Ni_to_that_A": 5.06, "over_the_lowest_form_eV": {"r²SCAN": 0.04}}, {"form": "C", "Ni": {"neighbours_A": {"Cu": [2.49, 2.49, 2.49, 2.49, 2.51, 2.51, 2.51, 2.51, 2.51, 2.51, 2.51]}, "next_atom_beyond_those_A": 3.56, "Voronoi_volume_A3": 11.9, "from_the_nearest_Cu_site_A": 0.0, "Bader_charge_e": -0.08, "moment_muB": 0.0}, "emptiest_Cu_site_before_it_was_emptied": {"neighbours_A": {"Cu": [2.53, 2.53, 2.53, 2.53, 2.53, 2.53, 2.53, 2.53, 2.53, 2.53, 2.53, 2.53]}, "next_atom_beyond_those_A": 3.58, "Voronoi_volume_A3": 11.4}, "nearest_atom_to_that_site_now_A": 2.48, "Ni_to_that_A": 2.53, "over_the_lowest_form_eV": {"r²SCAN": 0.09}}], "lowest_form_over_the_lowest_state_of_Ni_here_eV": {"r²SCAN": 1.14, "PBEsol": 1.24, "RPBE": 0.99}, "main_hops": [{"hop": 1, "between_forms": ["C", "C"], "atoms_that_move_A": [["Ni", 2.52]], "Ni_at_the_top": {"neighbours_A": {"Cu": [2.33, 2.33, 2.33, 2.33, 2.69, 2.7, 2.7, 2.7]}, "next_atom_beyond_those_A": 3.3, "Voronoi_volume_A3": 14.2, "Bader_charge_e": 0.02, "moment_muB": -0.0}, "top_over_its_two_ends_eV": {"r²SCAN": [1.05, 1.05]}, "top_over_the_lowest_form_eV": {"r²SCAN": 1.14}}], "lowest_route_in_any_direction": {"hops_in_a_repeat": 5, "repeat_A": 2.53, "highest_hop": 1, "migration_barrier_eV": {"r²SCAN": 1.14, "PBEsol": 1.14, "RPBE": 0.99}}}, {"defect": "Ni as an interstitial, or on a site beside an interstitial Cu atom", "not_calculated": "The learned potential put this defect's forms, and any routes that it found, over 1 eV above another's."}], "at_the_interface": [{"defect": "Ni on a site", "searched": {"PET-MAD": {"starts": 25, "forms": 9}, "r²SCAN": {"forms": 5}}, "forms": [{"form": "A", "Ni": {"height_A": -3.31, "neighbours_A": {"Cu": [2.41, 2.41, 2.47, 2.48, 2.5, 2.51, 2.51, 2.52, 2.52, 2.56, 2.56, 2.6]}, "next_atom_beyond_those_A": 3.53, "Voronoi_volume_A3": 11.1, "from_the_nearest_Cu_site_A": 0.01, "Bader_charge_e": -0.06, "moment_muB": -0.0}, "over_the_lowest_form_eV": {"r²SCAN": 0.0}}, {"form": "B", "Ni": {"height_A": -3.25, "neighbours_A": {"Cu": [2.42, 2.48, 2.48, 2.51, 2.53, 2.53, 2.54, 2.54, 2.54, 2.55, 2.55, 2.56]}, "next_atom_beyond_those_A": 3.44, "Voronoi_volume_A3": 11.3, "from_the_nearest_Cu_site_A": 0.01, "Bader_charge_e": -0.05, "moment_muB": -0.0}, "over_the_lowest_form_eV": {"r²SCAN": 0.05}}, {"form": "C", "Ni": {"height_A": -3.26, "neighbours_A": {"Cu": [2.42, 2.47, 2.48, 2.51, 2.53, 2.53, 2.54, 2.54, 2.55, 2.55, 2.55, 2.56]}, "next_atom_beyond_those_A": 3.44, "Voronoi_volume_A3": 11.3, "from_the_nearest_Cu_site_A": 0.01, "Bader_charge_e": -0.05, "moment_muB": 0.0}, "over_the_lowest_form_eV": {"r²SCAN": 0.09}}], "lowest_form_over_the_lowest_state_of_Ni_here_eV": {"r²SCAN": 0.0, "PBEsol": 0.0, "RPBE": 0.0}}, {"defect": "Ni in place of Cu, with one Cu vacancy", "searched": {"PET-MAD": {"starts": 256, "forms": 226, "paths": 443}, "r²SCAN": {"forms": 37, "paths": 22, "further_tops_looked_at": 6}}, "forms": [{"form": "A", "Ni": {"height_A": -3.16, "neighbours_A": {"Cu": [2.4, 2.47, 2.48, 2.49, 2.5, 2.51, 2.55, 2.55, 2.55, 2.56, 2.57, 2.59]}, "next_atom_beyond_those_A": 3.5, "Voronoi_volume_A3": 11.3, "from_the_nearest_Cu_site_A": 0.21, "Bader_charge_e": -0.05, "moment_muB": -0.0}, "emptiest_Cu_site_before_it_was_emptied": {"height_A": 0.73, "neighbours_A": {"O": [1.81, 1.82]}, "next_atom_beyond_those_A": 2.44, "Voronoi_volume_A3": 13.3}, "nearest_atom_to_that_site_now_A": 1.38, "Ni_to_that_A": 4.64, "over_the_lowest_form_eV": {"r²SCAN": 0.0}}, {"form": "B", "Ni": {"height_A": -3.2, "neighbours_A": {"Cu": [2.4, 2.48, 2.48, 2.5, 2.5, 2.52, 2.52, 2.53, 2.54, 2.54, 2.57, 2.58]}, "next_atom_beyond_those_A": 3.55, "Voronoi_volume_A3": 11.2, "from_the_nearest_Cu_site_A": 0.17, "Bader_charge_e": -0.05, "moment_muB": 0.0}, "emptiest_Cu_site_before_it_was_emptied": {"height_A": 0.73, "neighbours_A": {"O": [1.81, 1.82]}, "next_atom_beyond_those_A": 2.44, "Voronoi_volume_A3": 13.3}, "nearest_atom_to_that_site_now_A": 1.39, "Ni_to_that_A": 4.71, "over_the_lowest_form_eV": {"r²SCAN": 0.02}}, {"form": "C", "Ni": {"height_A": -3.26, "neighbours_A": {"Cu": [2.41, 2.47, 2.48, 2.49, 2.49, 2.51, 2.52, 2.52, 2.53, 2.56, 2.56, 2.59]}, "next_atom_beyond_those_A": 3.48, "Voronoi_volume_A3": 11.2, "from_the_nearest_Cu_site_A": 0.02, "Bader_charge_e": -0.06, "moment_muB": 0.0}, "emptiest_Cu_site_before_it_was_emptied": {"height_A": 0.73, "neighbours_A": {"O": [1.81, 1.82]}, "next_atom_beyond_those_A": 2.44, "Voronoi_volume_A3": 13.3}, "nearest_atom_to_that_site_now_A": 1.42, "Ni_to_that_A": 5.06, "over_the_lowest_form_eV": {"r²SCAN": 0.07}}, {"form": "D", "Ni": {"height_A": -1.19, "neighbours_A": {"O": [1.95]}, "next_atom_beyond_those_A": 2.52, "Voronoi_volume_A3": 11.9, "from_the_nearest_Cu_site_A": 0.1, "Bader_charge_e": 0.21, "moment_muB": 0.56}, "emptiest_Cu_site_before_it_was_emptied": {"height_A": -1.36, "neighbours_A": {"Cu": [2.43, 2.43, 2.44, 2.46, 2.48, 2.53, 2.53, 2.55, 2.55, 2.58]}, "next_atom_beyond_those_A": 3.12, "Voronoi_volume_A3": 12.8}, "nearest_atom_to_that_site_now_A": 2.2, "Ni_to_that_A": 2.54, "over_the_lowest_form_eV": {"r²SCAN": 0.46}}, {"form": "E", "Ni": {"height_A": -1.4, "neighbours_A": {"Cu": [2.38, 2.39, 2.39, 2.4, 2.42, 2.5, 2.52, 2.53, 2.55]}, "next_atom_beyond_those_A": 3.13, "Voronoi_volume_A3": 12.9, "from_the_nearest_Cu_site_A": 0.06, "Bader_charge_e": -0.11, "moment_muB": 0.0}, "emptiest_Cu_site_before_it_was_emptied": {"height_A": -1.36, "neighbours_A": {"Cu": [2.43, 2.43, 2.46, 2.46, 2.48, 2.53, 2.53, 2.55, 2.55, 2.58]}, "next_atom_beyond_those_A": 3.14, "Voronoi_volume_A3": 12.9}, "nearest_atom_to_that_site_now_A": 2.32, "Ni_to_that_A": 2.62, "over_the_lowest_form_eV": {"r²SCAN": 0.66}}, {"form": "F", "Ni": {"height_A": -1.39, "neighbours_A": {"Cu": [2.37, 2.39, 2.41, 2.44, 2.5, 2.52, 2.52, 2.53, 2.56]}, "next_atom_beyond_those_A": 3.13, "Voronoi_volume_A3": 13.8, "from_the_nearest_Cu_site_A": 0.05, "Bader_charge_e": -0.1, "moment_muB": -0.0}, "emptiest_Cu_site_before_it_was_emptied": {"height_A": -1.36, "neighbours_A": {"Cu": [2.43, 2.43, 2.46, 2.46, 2.48, 2.53, 2.53, 2.55, 2.55, 2.58]}, "next_atom_beyond_those_A": 3.14, "Voronoi_volume_A3": 12.9}, "nearest_atom_to_that_site_now_A": 2.32, "Ni_to_that_A": 2.52, "over_the_lowest_form_eV": {"r²SCAN": 0.69}}, {"form": "G", "Ni": {"height_A": -1.39, "neighbours_A": {"Cu": [2.38, 2.39, 2.4, 2.45, 2.49, 2.52, 2.52, 2.53, 2.56]}, "next_atom_beyond_those_A": 3.15, "Voronoi_volume_A3": 13.9, "from_the_nearest_Cu_site_A": 0.05, "Bader_charge_e": -0.1, "moment_muB": 0.0}, "emptiest_Cu_site_before_it_was_emptied": {"height_A": -1.36, "neighbours_A": {"Cu": [2.43, 2.43, 2.44, 2.46, 2.48, 2.53, 2.53, 2.55, 2.55, 2.58]}, "next_atom_beyond_those_A": 3.12, "Voronoi_volume_A3": 12.8}, "nearest_atom_to_that_site_now_A": 2.26, "Ni_to_that_A": 2.52, "over_the_lowest_form_eV": {"r²SCAN": 0.72}}, {"form": "H", "Ni": {"height_A": -1.41, "neighbours_A": {"Cu": [2.39, 2.4, 2.41, 2.43, 2.48, 2.52, 2.53, 2.54, 2.54, 2.55]}, "next_atom_beyond_those_A": 3.14, "Voronoi_volume_A3": 12.4, "from_the_nearest_Cu_site_A": 0.05, "Bader_charge_e": -0.09, "moment_muB": 0.0}, "emptiest_Cu_site_before_it_was_emptied": {"height_A": -1.14, "neighbours_A": {"O": [2.03]}, "next_atom_beyond_those_A": 2.52, "Voronoi_volume_A3": 11.7}, "nearest_atom_to_that_site_now_A": 2.12, "Ni_to_that_A": 4.36, "over_the_lowest_form_eV": {"r²SCAN": 1.06}}, {"form": "I", "Ni": {"height_A": -1.38, "neighbours_A": {"Cu": [2.4, 2.4, 2.42, 2.42, 2.49, 2.49, 2.5, 2.53, 2.56]}, "next_atom_beyond_those_A": 3.12, "Voronoi_volume_A3": 13.2, "from_the_nearest_Cu_site_A": 0.02, "Bader_charge_e": -0.07, "moment_muB": 0.0}, "emptiest_Cu_site_before_it_was_emptied": {"height_A": -1.12, "neighbours_A": {"O": [2.05]}, "next_atom_beyond_those_A": 2.52, "Voronoi_volume_A3": 11.9}, "nearest_atom_to_that_site_now_A": 2.34, "Ni_to_that_A": 2.52, "over_the_lowest_form_eV": {"r²SCAN": 1.06}}, {"form": "J", "Ni": {"height_A": -1.37, "neighbours_A": {"Cu": [2.4, 2.42, 2.43, 2.45, 2.48, 2.49, 2.5, 2.52, 2.55]}, "next_atom_beyond_those_A": 3.17, "Voronoi_volume_A3": 13.5, "from_the_nearest_Cu_site_A": 0.11, "Bader_charge_e": -0.07, "moment_muB": -0.0}, "emptiest_Cu_site_before_it_was_emptied": {"height_A": -1.12, "neighbours_A": {"O": [2.05]}, "next_atom_beyond_those_A": 2.52, "Voronoi_volume_A3": 11.9}, "nearest_atom_to_that_site_now_A": 2.32, "Ni_to_that_A": 2.47, "over_the_lowest_form_eV": {"r²SCAN": 1.1}}, {"form": "K", "Ni": {"height_A": -1.39, "neighbours_A": {"Cu": [2.4, 2.4, 2.41, 2.42, 2.47, 2.51, 2.52, 2.52, 2.53]}, "next_atom_beyond_those_A": 3.08, "Voronoi_volume_A3": 13.1, "from_the_nearest_Cu_site_A": 0.06, "Bader_charge_e": -0.07, "moment_muB": -0.0}, "emptiest_Cu_site_before_it_was_emptied": {"height_A": -1.14, "neighbours_A": {"O": [2.03]}, "next_atom_beyond_those_A": 2.52, "Voronoi_volume_A3": 11.7}, "nearest_atom_to_that_site_now_A": 2.08, "Ni_to_that_A": 2.51, "over_the_lowest_form_eV": {"r²SCAN": 1.1}}], "lowest_form_over_the_lowest_state_of_Ni_here_eV": {"r²SCAN": 0.23, "PBEsol": 0.06, "RPBE": 0.39}, "main_hops": [{"hop": 1, "between_forms": ["K", "one that isn't listed"], "atoms_that_move_A": [["Ni", 2.51]], "Ni_at_the_top": {"height_A": -1.22, "neighbours_A": {"O": [1.96], "Cu": [2.32, 2.33, 2.39, 2.42, 2.59, 2.73]}, "next_atom_beyond_those_A": 3.16, "Voronoi_volume_A3": 13.7, "Bader_charge_e": 0.3, "moment_muB": 0.83}, "top_over_the_lowest_form_eV": {"r²SCAN": 1.44}}, {"hop": 2, "between_forms": ["I", "D"], "atoms_that_move_A": [["Ni", 2.53]], "Ni_at_the_top": {"height_A": -1.1, "neighbours_A": {"O": [1.99], "Cu": [2.34, 2.38, 2.4, 2.45, 2.66]}, "next_atom_beyond_those_A": 2.83, "Voronoi_volume_A3": 14.5, "Bader_charge_e": 0.35, "moment_muB": 0.89}, "top_over_its_two_ends_eV": {"r²SCAN": [0.39, 0.99]}, "top_over_the_lowest_form_eV": {"r²SCAN": 1.45}}, {"hop": 3, "between_forms": ["I", "E"], "atoms_that_move_A": [["Cu", 2.42]], "Cu_at_the_top": {"height_A": -1.27, "neighbours_A": {"O": [2.08], "Cu": [2.34, 2.35, 2.44, 2.53, 2.7], "Ni": [2.4]}, "next_atom_beyond_those_A": 3.03, "Voronoi_volume_A3": 13.9, "Bader_charge_e": 0.24, "moment_muB": -0.0}, "top_over_its_two_ends_eV": {"r²SCAN": [0.4, 0.8]}, "top_over_the_lowest_form_eV": {"r²SCAN": 1.46}}, {"hop": 4, "between_forms": ["one that isn't listed", "one that isn't listed"], "atoms_that_move_A": [["Cu", 2.51]], "Cu_at_the_top": {"height_A": -0.67, "neighbours_A": {"O": [2.02, 2.11], "Cu": [2.38, 2.42, 2.58]}, "next_atom_beyond_those_A": 2.97, "Voronoi_volume_A3": 14.8, "Bader_charge_e": 0.5, "moment_muB": 0.0}, "top_over_the_lowest_form_eV": {"r²SCAN": 1.51}}, {"hop": 5, "between_forms": ["K", "E"], "atoms_that_move_A": [["Cu", 2.51]], "Cu_at_the_top": {"height_A": -1.13, "neighbours_A": {"O": [2.09], "Ni": [2.34], "Cu": [2.35, 2.39, 2.44, 2.61]}, "next_atom_beyond_those_A": 2.86, "Voronoi_volume_A3": 14.7, "Bader_charge_e": 0.27, "moment_muB": -0.0}, "top_over_its_two_ends_eV": {"r²SCAN": [0.41, 0.85]}, "top_over_the_lowest_form_eV": {"r²SCAN": 1.51}}, {"hop": 6, "between_forms": ["F", "G"], "atoms_that_move_A": [["Ni", 2.56]], "Ni_at_the_top": {"height_A": -1.28, "neighbours_A": {"Cu": [2.29, 2.31, 2.39, 2.55, 2.56]}, "next_atom_beyond_those_A": 2.89, "Voronoi_volume_A3": 15.9, "Bader_charge_e": 0.01, "moment_muB": 0.55}, "top_over_its_two_ends_eV": {"r²SCAN": [0.83, 0.8]}, "top_over_the_lowest_form_eV": {"r²SCAN": 1.52}}, {"hop": 7, "between_forms": ["H", "J"], "atoms_that_move_A": [["Cu", 2.51]], "Cu_at_the_top": {"height_A": -0.68, "neighbours_A": {"O": [2.01, 2.13], "Cu": [2.38, 2.42, 2.59]}, "next_atom_beyond_those_A": 2.97, "Voronoi_volume_A3": 14.8, "Bader_charge_e": 0.49, "moment_muB": -0.0}, "top_over_its_two_ends_eV": {"r²SCAN": [0.46, 0.42]}, "top_over_the_lowest_form_eV": {"r²SCAN": 1.52}}, {"hop": 8, "between_forms": ["one that isn't listed", "one that isn't listed"], "atoms_that_move_A": [["Cu", 2.51]], "Cu_at_the_top": {"height_A": -1.24, "neighbours_A": {"O": [2.04], "Cu": [2.31, 2.35, 2.39, 2.42, 2.56, 2.75]}, "next_atom_beyond_those_A": 3.12, "Voronoi_volume_A3": 14.0, "Bader_charge_e": 0.25, "moment_muB": 0.0}, "top_over_the_lowest_form_eV": {"r²SCAN": 1.52}}], "lowest_route_along_[-101]": {"hops_in_a_repeat": 9, "repeat_A": {"[-101]": 5.06, "[1-21]": 0.0}, "highest_hop": 5, "migration_barrier_eV": {"r²SCAN": 1.51, "PBEsol": 1.76, "RPBE": 1.16}}, "lowest_route_along_[1-21]": {"hops_in_a_repeat": 23, "repeat_A": {"[-101]": 2.53, "[1-21]": 4.38}, "highest_hop": 8, "migration_barrier_eV": {"r²SCAN": 1.52, "PBEsol": 1.82, "RPBE": 1.16}}}, {"defect": "Ni as an interstitial, or on a site beside an interstitial Cu atom", "searched": {"PET-MAD": {"starts": 205, "forms": 56, "paths": 376}, "r²SCAN": {"forms": 22, "paths": 4, "further_tops_looked_at": 9}}, "forms": [{"form": "A", "Ni": {"height_A": -3.37, "neighbours_A": {"Cu": [2.39, 2.46, 2.47, 2.47, 2.47, 2.49, 2.5, 2.52, 2.54, 2.55, 2.55, 2.7]}, "next_atom_beyond_those_A": 3.5, "Voronoi_volume_A3": 11.1, "from_the_nearest_Cu_site_A": 0.14, "Bader_charge_e": -0.08, "moment_muB": 0.0}, "Cu_atom_farthest_off_a_site": {"height_A": 0.49, "neighbours_A": {"O": [1.97, 2.41, 2.47], "Cu": [2.35, 2.37, 2.52, 2.52]}, "next_atom_beyond_those_A": 2.81, "Voronoi_volume_A3": 12.3, "from_the_nearest_Cu_site_A": 2.13}, "Ni_to_that_A": 4.72, "host_atoms_well_off_their_sites": 1, "over_the_lowest_form_eV": {"r²SCAN": 0.0}}, {"form": "B", "Ni": {"height_A": 0.63, "neighbours_A": {"O": [1.81, 1.83]}, "next_atom_beyond_those_A": 2.36, "Voronoi_volume_A3": 12.5, "from_the_nearest_Cu_site_A": 0.19, "Bader_charge_e": 0.57, "moment_muB": 0.31}, "Cu_atom_farthest_off_a_site": {"height_A": 0.53, "neighbours_A": {"O": [1.96]}, "next_atom_beyond_those_A": 2.35, "Voronoi_volume_A3": 12.3, "from_the_nearest_Cu_site_A": 2.17}, "Ni_to_that_A": 2.42, "host_atoms_well_off_their_sites": 1, "over_the_lowest_form_eV": {"r²SCAN": 0.01}}, {"form": "C", "Ni": {"height_A": -3.31, "neighbours_A": {"Cu": [2.44, 2.47, 2.48, 2.48, 2.5, 2.51, 2.51, 2.51, 2.52, 2.53, 2.55, 2.64]}, "next_atom_beyond_those_A": 3.55, "Voronoi_volume_A3": 11.2, "from_the_nearest_Cu_site_A": 0.11, "Bader_charge_e": -0.07, "moment_muB": 0.0}, "Cu_atom_farthest_off_a_site": {"height_A": 0.49, "neighbours_A": {"O": [1.97, 2.46, 2.46], "Cu": [2.35, 2.38, 2.51, 2.53]}, "next_atom_beyond_those_A": 2.8, "Voronoi_volume_A3": 12.3, "from_the_nearest_Cu_site_A": 2.15}, "Ni_to_that_A": 4.99, "host_atoms_well_off_their_sites": 1, "over_the_lowest_form_eV": {"r²SCAN": 0.02}}, {"form": "D", "Ni": {"height_A": 0.54, "neighbours_A": {"O": [1.91, 1.97]}, "next_atom_beyond_those_A": 2.34, "Voronoi_volume_A3": 12.2, "from_the_nearest_Cu_site_A": 2.07, "Bader_charge_e": 0.65, "moment_muB": 1.18}, "over_the_lowest_form_eV": {"r²SCAN": 0.15}}, {"form": "E", "Ni": {"height_A": 0.38, "neighbours_A": {"O": [1.87, 1.87]}, "next_atom_beyond_those_A": 2.3, "Voronoi_volume_A3": 12.7, "from_the_nearest_Cu_site_A": 1.95, "Bader_charge_e": 0.57, "moment_muB": 0.95}, "host_atoms_well_off_their_sites": 1, "over_the_lowest_form_eV": {"r²SCAN": 0.24}}], "lowest_form_over_the_lowest_state_of_Ni_here_eV": {"r²SCAN": 0.58, "PBEsol": 0.6, "RPBE": 0.77}, "main_hops": [{"hop": 1, "between_forms": ["E", "D"], "atoms_that_move_A": [["Ni", 3.66], ["O", 0.81]], "Ni_at_the_top": {"height_A": 0.59, "neighbours_A": {"O": [2.1, 2.4, 2.75], "Cu": [2.37, 2.38, 2.53, 2.63, 2.68], "Si": [2.66]}, "next_atom_beyond_those_A": 2.89, "Voronoi_volume_A3": 12.6, "Bader_charge_e": 0.44, "moment_muB": 0.98}, "top_over_its_two_ends_eV": {"r²SCAN": [0.53, 0.62]}, "top_over_the_lowest_form_eV": {"r²SCAN": 0.77}}], "lowest_route_along_[-101]": {"hops_in_a_repeat": 2, "repeat_A": {"[-101]": 2.53, "[1-21]": 4.38}, "highest_hop": 1, "migration_barrier_eV": {"r²SCAN": 0.77, "PBEsol": 1.05, "RPBE": 0.96}}, "lowest_route_along_[1-21]": {"hops_in_a_repeat": 2, "repeat_A": {"[-101]": 2.53, "[1-21]": 4.38}, "highest_hop": 1, "migration_barrier_eV": {"r²SCAN": 0.77, "PBEsol": 1.05, "RPBE": 0.96}}}], "result": {"in the perfect crystal": {"carried_in_r²SCAN_by": "Ni in place of Cu, with one Cu vacancy", "activation_energy_eV": {"r²SCAN": 2.28, "PBEsol": 2.38, "RPBE": 1.98}}, "along [-101]": {"carried_in_r²SCAN_by": "Ni as an interstitial, or on a site beside an interstitial Cu atom", "activation_energy_eV": {"r²SCAN": 1.35, "PBEsol": 1.65, "RPBE": 1.55}}, "along [1-21]": {"carried_in_r²SCAN_by": "Ni as an interstitial, or on a site beside an interstitial Cu atom", "activation_energy_eV": {"r²SCAN": 1.35, "PBEsol": 1.65, "RPBE": 1.55}}, "segregation_energy_eV_negative_if_bound": {"r²SCAN": -0.03, "PBEsol": -0.03, "RPBE": -0.03}, "easiest_top_over_the_lowest_state_in_the_perfect_crystal_eV": {"r²SCAN": 1.31, "PBEsol": 1.63, "RPBE": 1.52}, "easiest_direction_less_the_perfect_crystal_eV": {"r²SCAN": -0.93, "PBEsol": -0.73, "RPBE": -0.43}, "agreement": "The methods agree on the sign. In r²SCAN, PBEsol and RPBE the activation energy is lower along the interface. They span 0.50 eV, or 54% of the largest.", "with_the_segregation_energy_counted": {"about": "That difference plus the segregation energy is the change in the activation energy of the flux of Ni, while it's dilute and in equilibrium with the perfect crystal. A strongly bound one soon fills its sites, and then gains less.", "easiest_direction_less_the_perfect_crystal_eV": {"r²SCAN": -0.97, "PBEsol": -0.76, "RPBE": -0.46}, "agreement": "The methods agree on the sign. In r²SCAN, PBEsol and RPBE that flux has a lower activation energy along the interface. They span 0.51 eV, or 53% of the largest."}, "log10_rates": {"about": "The common logarithm of (kT/h) exp(−E/kT), per second, with that activation energy as E. The prefactor is assumed, and entropies and correlation are left out, so it may be off by a few powers of ten.", "at_100_C": {"easiest direction": {"r²SCAN": -5.3, "PBEsol": -9.4, "RPBE": -8.0, "spread": 4.1}, "perfect crystal": {"r²SCAN": -17.9, "PBEsol": -19.3, "RPBE": -13.9, "spread": 5.4}}, "at_400_C": {"easiest direction": {"r²SCAN": 3.0, "PBEsol": 0.8, "RPBE": 1.5, "spread": 2.2}, "perfect crystal": {"r²SCAN": -3.9, "PBEsol": -4.7, "RPBE": -1.7, "spread": 3.0}}}}, "structures": {"of": "Ni as an interstitial, or on a site beside an interstitial Cu atom, at the interface, relaxed in r²SCAN", "cell_A": [[7.585, 4.3792, 0.0], [-7.585, 4.3792, 0.0], [0.9284, 1.6236, 25.1475]], "interface_at_z_A": 12.57, "symbols": "Si Si Si O O O O O O Cu Cu Cu Cu Cu Cu Cu Cu Cu Cu Cu Cu O O O O O O Si Si Si O O O O O O Si Si Si O O O O O O Si Si Si O O O O O O Si Si Si O O O O O O Cu Cu Cu Cu Cu Cu Cu Cu Cu Cu Cu Cu Cu Cu Cu Cu Cu Cu Cu Cu Cu Cu Cu Cu Cu Cu Cu Cu Cu Cu Cu Cu Cu Cu Cu Cu Cu Cu Cu Cu Cu Cu Cu Cu Cu Cu Cu Cu Cu Cu Cu Cu Cu Cu Cu Cu Cu Cu Cu Cu Cu Cu Cu Cu Cu Cu Cu Cu Cu Cu Cu Cu Cu Cu Cu Ni", "lowest_form_A": [[4.91, 5.27, 21.64], [2.38, 0.89, 21.64], [7.44, 0.89, 21.64], [4.43, 3.96, 22.44], [1.9, 8.34, 22.44], [6.96, -0.42, 22.44], [2.57, 2.06, 22.78], [7.63, 2.06, 22.78], [5.1, 6.44, 22.78], [5.28, -0.58, 23.81], [3.96, 1.52, 24.16], [1.36, 1.56, 24.25], [7.8, -0.66, 24.17], [6.41, 1.56, 24.25], [2.75, 3.8, 23.81], [1.43, 5.9, 24.16], [7.81, 3.8, 23.81], [5.28, 3.72, 24.17], [3.88, 5.94, 24.25], [2.75, 8.1, 24.17], [6.49, 5.9, 24.16], [2.48, 4.13, 13.36], [7.7, 4.31, 13.43], [5.04, -0.15, 13.39], [4.61, 2.39, 13.59], [1.98, 6.69, 13.6], [6.99, -1.97, 14.1], [5.03, 1.08, 14.45], [2.47, 5.37, 14.4], [7.57, 5.38, 14.63], [4.01, 5.59, 15.0], [1.45, 1.27, 15.24], [6.52, 1.3, 15.08], [3.99, 0.73, 15.65], [1.46, 5.03, 15.63], [6.48, 4.83, 15.72], [5.01, 5.25, 16.27], [2.55, 0.89, 16.36], [7.57, 0.93, 16.26], [4.42, 3.97, 17.02], [2.09, 8.27, 17.05], [7.06, -0.4, 17.01], [2.59, 2.09, 17.43], [7.67, 2.17, 17.28], [5.12, 6.55, 17.21], [3.5, 3.22, 18.12], [1.02, 7.6, 18.07], [6.04, -1.14, 18.02], [2.53, 4.31, 18.79], [7.65, 4.35, 18.71], [5.07, -0.04, 18.71], [4.48, 2.52, 19.19], [1.88, 6.85, 19.2], [6.93, -1.91, 19.13], [4.93, 1.11, 19.85], [2.39, 5.49, 19.89], [7.45, 5.49, 19.84], [3.83, 5.76, 20.54], [1.29, 1.39, 20.55], [6.37, 1.35, 20.52], [3.81, 0.64, 20.91], [1.31, 5.01, 20.98], [6.34, 5.01, 20.91], [5.52, -2.95, 1.0], [4.25, -0.79, 0.99], [1.74, -0.78, 1.07], [0.5, 1.44, 1.01], [6.8, -0.78, 1.07], [2.99, 1.43, 1.0], [1.72, 3.59, 0.99], [0.47, 5.81, 1.0], [5.55, 1.44, 1.02], [4.27, 3.6, 1.07], [3.03, 5.82, 1.02], [6.78, 3.59, 0.99], [6.78, 5.09, 3.06], [5.51, -1.47, 3.08], [3.0, 7.28, 3.1], [1.72, 0.72, 3.08], [0.47, 2.91, 3.1], [4.25, 0.71, 3.07], [2.98, 2.91, 3.08], [1.73, 5.09, 3.07], [6.78, 0.72, 3.08], [5.53, 2.9, 3.1], [4.26, 5.1, 3.08], [0.45, 7.28, 3.08], [0.44, 8.77, 5.13], [6.76, -2.18, 5.12], [4.24, 6.58, 5.15], [2.96, 0.02, 5.14], [1.72, 2.2, 5.15], [5.5, 0.01, 5.14], [4.23, 2.19, 5.14], [2.98, 4.39, 5.14], [0.45, 4.39, 5.15], [6.77, 2.19, 5.16], [5.5, 4.39, 5.14], [1.7, 6.58, 5.14], [1.68, 8.06, 7.19], [0.43, 1.5, 7.17], [5.49, 5.87, 7.2], [4.2, -0.69, 7.2], [2.96, 1.5, 7.23], [6.75, -0.69, 7.17], [5.48, 1.49, 7.21], [4.23, 3.67, 7.2], [1.72, 3.69, 7.21], [0.44, 5.87, 7.24], [6.76, 3.66, 7.21], [2.96, 5.88, 7.2], [4.12, 6.62, 11.13], [1.64, 0.78, 9.24], [6.75, 5.14, 9.23], [5.45, -1.39, 9.21], [4.22, 0.8, 9.3], [0.44, 2.98, 9.19], [6.72, 0.76, 9.26], [5.46, 2.97, 9.28], [2.98, 2.98, 9.33], [1.72, 5.2, 9.32], [0.45, 7.35, 9.33], [4.18, 5.15, 9.22], [5.4, 6.25, 13.06], [2.88, 0.08, 11.17], [0.37, 8.84, 11.43], [6.76, -2.1, 11.16], [5.45, 0.02, 11.39], [1.65, 2.23, 11.23], [0.38, 4.45, 11.22], [6.72, 2.22, 11.24], [4.22, 2.26, 11.51], [2.93, 4.42, 11.42], [1.66, 6.65, 11.49], [5.43, 4.51, 11.24], [6.11, 3.4, 13.32], [3.41, 7.77, 13.29], [0.84, 3.3, 13.35], [2.91, 7.36, 9.21]], "top_of_the_easiest_route_A": [[4.91, 5.27, 21.64], [2.38, 0.89, 21.64], [7.44, 0.89, 21.64], [4.43, 3.96, 22.44], [1.9, 8.34, 22.44], [6.96, -0.42, 22.44], [2.57, 2.06, 22.78], [7.63, 2.06, 22.78], [5.1, 6.44, 22.78], [5.28, -0.58, 23.81], [3.96, 1.52, 24.16], [1.36, 1.56, 24.25], [7.8, -0.66, 24.17], [6.41, 1.56, 24.25], [2.75, 3.8, 23.81], [1.43, 5.9, 24.16], [7.81, 3.8, 23.81], [5.28, 3.72, 24.17], [3.88, 5.94, 24.25], [2.75, 8.1, 24.17], [6.49, 5.9, 24.16], [2.67, 4.16, 13.45], [7.64, 4.14, 13.4], [5.18, -0.21, 13.5], [4.51, 2.33, 13.65], [2.02, 6.69, 13.61], [7.14, -2.08, 13.53], [4.95, 1.04, 14.5], [2.5, 5.4, 14.47], [7.54, 5.38, 14.42], [3.93, 5.75, 15.16], [1.4, 1.3, 15.12], [6.5, 1.28, 15.1], [3.93, 0.67, 15.69], [1.42, 5.04, 15.64], [6.45, 5.05, 15.58], [5.01, 5.31, 16.28], [2.45, 0.94, 16.3], [7.56, 0.92, 16.31], [4.51, 3.95, 16.98], [1.97, 8.34, 17.02], [7.04, -0.42, 17.01], [2.55, 2.18, 17.32], [7.63, 2.17, 17.32], [5.14, 6.52, 17.35], [3.52, 3.26, 18.06], [0.98, 7.64, 18.08], [6.05, -1.14, 18.09], [2.56, 4.38, 18.71], [7.59, 4.37, 18.72], [5.08, -0.02, 18.73], [4.43, 2.51, 19.16], [1.88, 6.89, 19.18], [6.97, -1.85, 19.19], [4.92, 1.13, 19.86], [2.39, 5.51, 19.86], [7.45, 5.51, 19.86], [3.82, 5.77, 20.55], [1.3, 1.38, 20.54], [6.36, 1.39, 20.54], [3.81, 0.65, 20.92], [1.28, 5.01, 20.92], [6.34, 5.02, 20.92], [5.54, -2.97, 1.0], [4.26, -0.81, 0.99], [1.76, -0.8, 1.07], [0.51, 1.42, 1.02], [6.81, -0.8, 1.07], [3.01, 1.41, 1.0], [1.74, 3.57, 0.99], [0.48, 5.79, 1.0], [5.56, 1.42, 1.02], [4.28, 3.58, 1.07], [3.04, 5.8, 1.02], [6.79, 3.57, 0.98], [6.81, 5.05, 3.07], [5.53, -1.51, 3.08], [3.02, 7.25, 3.1], [1.75, 0.68, 3.08], [0.49, 2.87, 3.1], [4.28, 0.68, 3.07], [3.0, 2.87, 3.08], [1.75, 5.05, 3.07], [6.81, 0.68, 3.08], [5.55, 2.87, 3.1], [4.28, 5.06, 3.08], [0.47, 7.25, 3.08], [0.48, 8.71, 5.13], [6.8, -2.24, 5.13], [4.28, 6.52, 5.16], [3.01, -0.04, 5.15], [1.75, 2.14, 5.16], [5.54, -0.05, 5.14], [4.27, 2.14, 5.14], [3.01, 4.34, 5.14], [0.48, 4.34, 5.15], [6.81, 2.14, 5.15], [5.54, 4.34, 5.15], [1.74, 6.52, 5.13], [1.74, 7.99, 7.19], [0.48, 1.41, 7.19], [5.54, 5.8, 7.23], [4.28, -0.77, 7.23], [3.01, 1.42, 7.24], [6.8, -0.78, 7.19], [5.53, 1.42, 7.19], [4.26, 3.61, 7.19], [1.75, 3.61, 7.22], [0.48, 5.8, 7.22], [6.8, 3.61, 7.21], [3.01, 5.8, 7.19], [2.98, 7.26, 9.24], [1.71, 0.68, 9.24], [6.81, 5.09, 9.3], [5.56, -1.49, 9.32], [4.28, 0.72, 9.32], [0.46, 2.87, 9.22], [6.77, 0.68, 9.21], [5.51, 2.88, 9.22], [3.02, 2.9, 9.32], [1.76, 5.09, 9.29], [0.49, 7.27, 9.29], [4.23, 5.07, 9.24], [4.23, 6.5, 11.21], [2.95, -0.04, 11.21], [0.43, 8.7, 11.41], [6.78, -2.23, 11.47], [5.49, -0.05, 11.42], [1.72, 2.1, 11.2], [0.44, 4.32, 11.16], [6.74, 2.13, 11.17], [4.24, 2.16, 11.49], [2.97, 4.32, 11.43], [1.7, 6.52, 11.49], [5.47, 4.36, 11.18], [6.04, 3.28, 13.27], [3.59, 7.63, 13.3], [1.1, 3.25, 13.31], [7.25, 0.95, 13.17]]}, "run_times": ["search for forms and paths on the learned potential PET-MAD, 23 runs (107 to 139 atoms): 1 to 5,309 s each on 8 vCPUs (AMD EPYC, AMD EPYC 9755).", "search for forms and paths on the learned potential PET-MAD, 2 runs (137 to 139 atoms): 6,588 to 6,692 s each on 16 vCPUs (AMD EPYC 9755).", "force constants on the learned potential PET-MAD, from which DFT's optimiser starts, 31 runs (137 to 139 atoms): 60 to 313 s each on 8 vCPUs (AMD EPYC 9755).", "r²SCAN relaxations of forms, paths and saddles in the DFT code, 33 runs (137 to 139 atoms): 32 to 316 s each on one H100.", "r²SCAN single point, with a search for lower electronic states, in the DFT code, 33 runs (107 to 139 atoms): 33 to 85 s each on one H100.", "PBEsol stresses of the perfect crystal, for its lattice, in the DFT code (1 atoms): 4 s on 16 vCPUs (AMD EPYC).", "PBEsol single point, with a search for lower electronic states, in the DFT code, 15 runs (107 to 139 atoms): 25 to 46 s each on one H100.", "RPBE stresses of the perfect crystal, for its lattice, in the DFT code (1 atoms): 5 s on 16 vCPUs (AMD EPYC).", "RPBE single point, with a search for lower electronic states, in the DFT code, 15 runs (107 to 139 atoms): 27 to 38 s each on one H100.", "r²SCAN single point, with a search for lower electronic states, in the DFT code (138 atoms): 46 s on one H200.", "PBEsol single point, with a search for lower electronic states, in the DFT code (138 atoms): 27 s on one H200.", "RPBE single point, with a search for lower electronic states, in the DFT code (138 atoms): 26 s on one H200.", "r²SCAN relaxations of forms, paths and saddles in the DFT code, 8 runs (107 to 108 atoms): 387 to 965 s each on 16 vCPUs (AMD EPYC 9755, Intel Xeon 6975P-C).", "r²SCAN single point, with a search for lower electronic states, in the DFT code (108 atoms): 441 s on 16 vCPUs (AMD EPYC).", "PBEsol single point, with a search for lower electronic states, in the DFT code (108 atoms): 281 s on 16 vCPUs (AMD EPYC).", "RPBE single point, with a search for lower electronic states, in the DFT code (108 atoms): 298 s on 16 vCPUs (AMD EPYC)."]}